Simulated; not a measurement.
{"formula": "LiH", "space_group": "Fm-3m", "property": "quasiparticle band gap", "method": {"name": "G₀W₀ from r²SCAN, without phonons or spin–orbit coupling", "program": "dft", "known_error": "In our tests on 44 semiconductors without heavy atoms, none an oxide, G₀W₀ from r²SCAN missed the measured band gap by 0.15 eV on average, and was more often too wide."}, "notes": ["Excitons absorb light below this gap: by some tens of meV in a covalent semiconductor, by up to several tenths of an eV in an oxide, and by 1 to 4 eV where molecular ions or separate groups, such as NO₂⁻ or VO₄³⁻, hold them.", "The DFT code gives the quasiparticle levels, and our own scripts extrapolate them in plane waves and k-points and interpolate them onto a denser mesh of k-points."], "caution": "The crystal's structure or ground state is in some doubt; see the notes after the results.", "structure": {"cell": {"a": 4.005}, "sites": [["Li", "4a", 0, 0, 0], ["H", "4b", 0.5, 0.5, 0.5]], "relaxed_in": "r²SCAN", "starting_structure": "a measured one, of the deuterated compound, from the Crystallography Open Database"}, "values": {"band_gap_eV": 5.51, "gap_type": "direct", "valence_top_at": "X", "conduction_bottom_at": "X", "least_direct_gap_eV": 5.51, "numerical_error_eV": 0.08, "quasiparticle_weight_at_valence_top": 0.78, "quasiparticle_weight_at_conduction_bottom": 0.82, "gap_between_the_same_states_in_r²SCAN_eV": 3.63, "gap_between_the_same_states_with_bare_exchange_eV": 10.4}, "ground_state": {"method": "r²SCAN", "program": "dft", "energy_above_hull_meV_per_atom": 0, "band_gap_eV": 3.63, "magnetic_order": "none"}, "notes_on_the_results": {"notes": ["On 512 k-points, with the screening and the empty bands cut off at 100 eV, G₀W₀'s gap is an unconverged 5.22 eV. Extrapolating the mesh, from 128 and 512 points, changes that by +0.03 eV. Extrapolating the basis, by runs with harder PAW files and cutoffs of up to 600 eV on a coarser mesh, changes it by +0.26 eV. The numerical error is about ±0.08 eV, mostly from carrying the basis's effect from the coarser mesh to the edge states.", "The remaining notes are on the crystal's structure and ground state.", "Its volume ends 5% smaller than in the measured structure from which it began, which is beyond the usual error."]}, "run_times": {"this_property": ["G₀W₀@r²SCAN quasiparticle energies with their ground state, 6 runs (2 atoms): from 3 s (3×3×3 k-mesh, 38 bands, 100 eV screening cutoff) to 8 s (3×3×3 k-mesh, 538 bands, 600 eV screening cutoff) on 4 vCPUs (Intel Xeon), summing to 32 s.", "r²SCAN single point with band energies (2 atoms, 8×8×8 k-mesh, bands at 28 k-points): 3 s on 4 vCPUs (Intel Xeon).", "Together these used 2.3 vCPU-minutes."]}}